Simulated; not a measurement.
{"formula": "Fe2P2O7", "space_group": "P-1", "property": "phonon spectrum", "method": {"name": "harmonic phonons by finite displacements in r²SCAN+U", "program": "Our DFT code for the forces and phonopy 4.13 for the interpolation, with our own scripts for the force constants and sums", "known_error": "In our tests of r²SCAN, 11 of 136 crystals with a measured structure had an imaginary mode, and in 7 crystals whose lowest mode was at 20i to 73i cm⁻¹, VASP's lay within 9 cm⁻¹ of it."}, "notes": ["The force constants are from frozen waves at 12 distinct wavevectors, on a superlattice that is at least 12 Å across.", "The LO–TO splitting is from Born charges and ε∞ found by perturbation theory in our DFT code with PBEsol+U, on the crystal as relaxed in PBEsol+U, with a U of 3.5 eV on Fe, so the longitudinal modes and the highest frequency are less sure than the rest.", "The optical frequencies at Γ are without the shift of the longitudinal modes.", "The zone's boundary is listed only where a wave doubles the cell.", "The dispersion's lines are in the reciprocal axes of the conventional cell, and run from Γ up to the wave that doubles the primitive cell. A point with * is interpolated, which is least sure for the lowest branches, and can make a real mode imaginary. At ζ = 0 the longitudinal modes have their shift for that direction.", "A negative frequency is an imaginary one.", "Wavevectors q are in the reciprocal axes of the conventional cell.", "The remaining notes are on the crystal's structure and ground state.", "In our tests on oxides, the gap in r²SCAN with a U missed measured ones by 0.5 eV on average, and was about as often too wide as too narrow.", "r²SCAN+U can choose the wrong magnetic order, or give one to a crystal that really has none."], "caution": "Some of these results are doubtful; see the notes after them.", "values": {"has_imaginary_modes": true, "most_imaginary_frequency_cm-1": -45, "most_imaginary_at": "q = (1/2, 1/2, 0)", "highest_frequency_cm-1": 1218, "optical_frequencies_at_gamma_cm-1": [69, 127, 130, 161, 183, 187, 206, 206, 251, 277, 334, 338, 380, 396, 406, 416, 480, 514, 520, 526, 558, 566, 714, 940, 1044, 1056, 1073, 1089, 1102, 1115], "highest_longitudinal_frequency_at_gamma_cm-1": 1209, "frequencies_at_zone_boundary_cm-1": {"q = (1/2, 1/2, 0)": [-45, 88, 115, 120, 142, 152, 176, 182, 194, 223, 225, 232, 261, 322, 332, 364, 394, 411, 415, 431, 519, 551, 562, 566, 575, 708, 945, 1040, 1067, 1090, 1103, 1131, 1154], "q = (1/2, 0, 1/2)": [-33, 101, 120, 123, 128, 158, 176, 180, 208, 227, 243, 258, 265, 302, 328, 343, 379, 414, 431, 433, 514, 537, 548, 566, 601, 708, 950, 1032, 1067, 1087, 1105, 1135, 1159], "q = (1/2, 1/2, 1/2)": [-25, 94, 101, 119, 125, 138, 164, 171, 179, 192, 212, 255, 272, 334, 350, 373, 399, 401, 402, 438, 519, 523, 550, 554, 579, 724, 950, 1035, 1079, 1089, 1099, 1129, 1133], "q = (0, 1/2, 0)": [-13, 89, 116, 124, 130, 152, 182, 186, 194, 235, 242, 249, 256, 305, 316, 344, 396, 431, 437, 448, 513, 516, 559, 582, 601, 705, 960, 1041, 1061, 1087, 1106, 1118, 1188], "q = (0, 0, 1/2)": [26, 88, 89, 125, 132, 151, 182, 182, 187, 211, 226, 233, 247, 324, 352, 358, 395, 427, 435, 460, 515, 516, 546, 577, 605, 708, 961, 1041, 1075, 1088, 1103, 1104, 1177], "q = (0, 1/2, 1/2)": [61, 105, 106, 131, 156, 158, 168, 170, 207, 216, 226, 256, 272, 281, 327, 385, 396, 422, 426, 457, 509, 517, 531, 543, 596, 726, 954, 1039, 1058, 1062, 1111, 1126, 1179], "q = (1/2, 0, 0)": [66, 114, 115, 121, 138, 150, 170, 209, 211, 221, 239, 252, 262, 284, 323, 376, 389, 394, 435, 453, 512, 521, 548, 562, 571, 718, 962, 1029, 1066, 1078, 1083, 1110, 1218]}, "dispersion_cm-1": {"(ζ, 0, 0)": {"ζ = 0": [0, 0, 0, 78, 127, 131, 161, 187, 197, 206, 206, 277, 292, 334, 362, 380, 396, 406, 417, 480, 519, 525, 526, 558, 567, 714, 942, 1044, 1063, 1089, 1102, 1107, 1208], "ζ = 1/4*": [59, 71, 84, 117, 130, 140, 156, 188, 199, 211, 227, 264, 273, 322, 344, 383, 392, 408, 408, 472, 516, 525, 536, 558, 569, 716, 952, 1037, 1070, 1078, 1095, 1108, 1212], "ζ = 1/2": [66, 114, 115, 121, 138, 150, 170, 209, 211, 221, 239, 252, 262, 284, 323, 376, 389, 394, 435, 453, 512, 521, 548, 562, 571, 718, 962, 1029, 1066, 1078, 1083, 1110, 1218]}, "(0, ζ, 0)": {"ζ = 0": [0, 0, 0, 69, 127, 133, 161, 187, 195, 206, 211, 254, 277, 334, 360, 380, 396, 406, 418, 482, 514, 525, 558, 566, 592, 714, 959, 1044, 1057, 1089, 1102, 1104, 1194], "ζ = 1/4*": [38, 59, 77, 124, 129, 136, 167, 170, 201, 210, 225, 247, 273, 328, 330, 371, 395, 414, 430, 468, 513, 520, 558, 574, 597, 709, 958, 1044, 1059, 1088, 1105, 1110, 1191], "ζ = 1/2": [-13, 89, 116, 124, 130, 152, 182, 186, 194, 235, 242, 249, 256, 305, 316, 344, 396, 431, 437, 448, 513, 516, 559, 582, 601, 705, 960, 1041, 1061, 1087, 1106, 1118, 1188]}, "(0, 0, ζ)": {"ζ = 0": [0, 0, 0, 82, 127, 136, 161, 186, 187, 206, 210, 274, 277, 334, 342, 380, 396, 406, 423, 480, 514, 525, 543, 558, 611, 714, 957, 1044, 1073, 1089, 1096, 1102, 1176], "ζ = 1/4*": [43, 58, 71, 110, 126, 134, 160, 181, 196, 199, 223, 253, 271, 331, 344, 371, 393, 415, 432, 471, 513, 521, 545, 567, 608, 712, 959, 1043, 1074, 1088, 1100, 1103, 1176], "ζ = 1/2": [26, 88, 89, 125, 132, 151, 182, 182, 187, 211, 226, 233, 247, 324, 352, 358, 395, 427, 435, 460, 515, 516, 546, 577, 605, 708, 961, 1041, 1075, 1088, 1103, 1104, 1177]}}, "density_of_states": {"bin_width_cm-1": 100, "percent_of_modes": [6, 20, 13, 12, 9, 15, 0, 3, 0, 3, 10, 7, 0], "percent_imaginary": 0.7}, "mean_frequency_cm-1": null, "zero_point_energy_meV_per_atom": null, "vibrational_entropy_J_per_K_mol_atoms": null, "isochoric_heat_capacity_J_per_K_mol_atoms": null}, "structure": {"cell": {"a": 4.503, "b": 5.253, "c": 5.525, "alpha": 103.7, "beta": 97.93, "gamma": 99.09}, "sites": [["Fe", "2i", 0.4826, 0.318, 0.6991], ["P", "2i", 0.0914, 0.784, 0.7868], ["O", "1a", 0, 0, 0], ["O", "2i", 0.2126, 0.3812, 0.3698], ["O", "2i", 0.2757, 0.9351, 0.6355], ["O", "2i", 0.2786, 0.6223, 0.9195]], "relaxed_in": "r²SCAN+U (U = 2.5 eV on Fe)", "starting_structure": "a measured one from the Crystallography Open Database"}, "ground_state": {"method": "r²SCAN+U", "program": "our DFT code", "energy_above_hull_meV_per_atom": 0, "magnetic_order": "antiferromagnetic"}, "notes_on_the_results": {"notes": ["There are imaginary modes at 5 of the 12 wavevectors that were calculated. The lowest calculated mode is 45i cm⁻¹ at q = (1/2, 1/2, 0). It has 69% of its kinetic energy on O and 24% on Fe. O moves furthest. So the crystal would distort at 0 K, unless zero-point motion prevents it. Heat can make such a structure stable, which harmonic phonons can't show.", "The sums over the modes don't count as values, since they need every mode to be real. With every imaginary mode, which is 0.7% of all, taken as a real one of the same size, the sums over the zone give a mean frequency of 480 cm⁻¹, a zero-point energy of 89.2 meV per atom, and at 298 K an entropy of 17.7 and a heat capacity of 16.5 J/(K·mol of atoms). The lowest gap in the spectrum runs from 485 to 505 cm⁻¹.", "The forces are those of its calculated antiferromagnetic order at 0 K."]}, "run_times": {"this_property": ["Our DFT code, r²SCAN+U single point, 231 runs (spin-polarised): from 15 s (22 atoms, 64 k-points) to 2.4 min (88 atoms, 16 k-points) on 16 vCPUs (AMD EPYC), summing to 2.9 h.", "Our DFT code, PBEsol+U single point, 4 runs (22 atoms, spin-polarised): from 14 s (24 k-points, light settings) to 23 s (40 k-points) on 4 vCPUs (AMD EPYC), summing to 72 s.", "Our DFT code, PBEsol+U single point (22 atoms, 180 k-points, spin-polarised): 23 s on 16 vCPUs (AMD EPYC).", "Our DFT code, PBEsol+U search for the lowest filling of the orbitals, 2 runs (22 atoms, 16 k-points, spin-polarised, light settings): 15 to 52 s each on 4 vCPUs (AMD EPYC).", "Our DFT code, PBEsol+U relaxation (22 atoms, 40 k-points, spin-polarised, 6 steps): 13 s on 16 vCPUs (AMD EPYC).", "Our DFT code, PBEsol+U single point with band energies, 2 runs (22 atoms, 180 k-points, spin-polarised): 20 s (bands at 37 k-points) and 34 s (bands at 147 k-points) on 16 vCPUs (AMD EPYC).", "Our DFT code, PBEsol+U DFPT permittivity and Born charges with their ground state (22 atoms, 40 k-points, spin-polarised): 3.8 min on 16 vCPUs (AMD EPYC).", "phonopy, phonon spectrum and thermal properties from given force constants (11 atoms): 6 s on 4 vCPUs (AMD EPYC).", "phonopy, phonon density of states from given force constants (11 atoms): 3 s on 4 vCPUs (AMD EPYC).", "phonopy, phonon dispersion from given force constants (11 atoms): 1 s on 4 vCPUs (AMD EPYC).", "Together these used 47 vCPU-hours."]}}